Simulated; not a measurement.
{"formula": "Sc2Pt5Ga", "space_group": "Pbam", "property": "electric field gradients and quadrupole couplings", "method": {"name": "r²SCAN", "program": "dft", "known_error": "These runs use's own PAW data, which differ from the ground state's."}, "notes": ["The gradients are for atoms at rest. Vzz is the tensor's principal value of largest size. A coupling is the size of eQVzz/h, for the isotope's tabulated quadrupole moment Q (Stone, IAEA, INDC(NDS)-0833, 2021). A site's number counts its element's sites in the structure's order.", "Spin–orbit coupling is left out, which can move the gradients at and beside Pt. In our tests it moved some heavy elements' by next to nothing, and Bi's in Bi₂Se₃ by over half."], "caution": "Some of these results are doubtful; see the notes after them.", "structure": {"cell": {"a": 5.636, "b": 11.213, "c": 4.006}, "sites": [["Sc", "4g", 0.2012, 0.1379, 0], ["Pt", "2b", 0, 0, 0.5], ["Pt", "4g", 0.2067, 0.3898, 0], ["Pt", "4h", 0.0456, 0.7462, 0.5], ["Ga", "2d", 0, 0.5, 0.5]], "relaxed_in": "r²SCAN", "starting_structure": "a calculated one from the Alexandria database"}, "values": {"sites": {"Sc": {"Vzz_1e21_V_per_m2": -1.27, "asymmetry": 0.02, "isotope": "45Sc", "quadrupole_coupling_size_MHz": 6.77, "highest_NQR_line_MHz": 1.45}, "Pt1": {"Vzz_1e21_V_per_m2": 14.6, "asymmetry": 0.8, "Vzz_axis": "at 48° to its shortest bond (to Sc)"}, "Pt2": {"Vzz_1e21_V_per_m2": 7.69, "asymmetry": 0.56, "Vzz_axis": "at 50° to its shortest bond (to Ga)"}, "Pt3": {"Vzz_1e21_V_per_m2": -12.1, "asymmetry": 0.67, "Vzz_axis": "at 76° to its shortest bond (to Sc)"}, "Ga": {"Vzz_1e21_V_per_m2": -3.88, "asymmetry": 0.9, "isotope": "69Ga", "quadrupole_coupling_size_MHz": 16.0, "highest_NQR_line_MHz": 9.03}}}, "ground_state": {"method": "r²SCAN", "program": "dft", "energy_above_hull_meV_per_atom": 5, "magnetic_order": "none"}, "notes_on_the_results": {"notes": ["By Löwdin's projections in the DFT code, Pt1's d orbitals hold 9.01 electrons, and dxy + dx²−y² − (dxz + dyz)/2 − dz² is −0.04, with z along the axis of Vzz; Pt2's d orbitals hold 9.01 electrons, and dxy + dx²−y² − (dxz + dyz)/2 − dz² is −0.02, with z along the axis of Vzz; Pt3's d orbitals hold 9.01 electrons, and dxy + dx²−y² − (dxz + dyz)/2 − dz² is +0.02, with z along the axis of Vzz. These counts move charge from anions to cations, so they compare only between sites with like neighbours, and to about 0.03 electron. A positive imbalance makes Vzz more positive, but uneven p orbitals, which aren't counted, often outweigh it.", "The gradient at Pt1, Pt2 and Pt3 is what is left of large parts that cancel.", "At Sc and Ga, a coarser mesh of k-points may change the gradient by up to a quarter, or by 0.04 × 10²¹ V/m² where it is small.", "We haven't compared a gradient at Pt1, Pt2 and Pt3 with measurement, so the known error doesn't cover it.", "Where the asymmetry is near 1, Vzz's sign and axis say little."]}, "run_times": {"this_property": ["r²SCAN single point with electric field gradients (16 atoms, 704 k-points): 2.2 min on 4 vCPUs (Intel Xeon).", "r²SCAN single point with electric field gradients on a coarser k-mesh as a check (16 atoms, 378 k-points): 1.7 min on 4 vCPUs (Intel Xeon).", "r²SCAN single point (16 atoms, 378 k-points): 38 s on 16 vCPUs (Intel Xeon).", "Together these used 26 vCPU-minutes."]}}